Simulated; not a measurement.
{"formula": "Na2PaSe3", "space_group": "C2/m", "property": "effective masses", "method": {"name": "r²SCAN+rVV10 without spin–orbit coupling or phonons, as the bare bands' conductivity masses, averaged over each edge's carriers at 300 K", "program": "The DFT code and BoltzTraP2 26.3.1"}, "notes": ["A carrier's mass is the harmonic mean over directions.", "The distance to the next band is the least at one k-point, among the states within 0.1 eV of the edge.", "The moments are held in their order, which a real crystal may have lost at 300 K. Another order, even of nearly the same energy, can halve or double a heavy mass.", "Values are capped at 50 mₑ. A heavier mass is only rough, and the interpolation's noise can make it far too light.", "In reality an actinide's 5f bands are much changed by spin–orbit coupling and by correlation, which are left out, so the figures for any edge that is made of them are only a rough guide.", "Coordinates of k are in the reciprocal axes of the conventional cell.", "The remaining notes are on the crystal's structure and ground state.", "Few compounds of Pa have been made, so a missing competing phase is likelier than usual.", "A partly filled 5f shell has several states in r²SCAN, and a calculation can end in one that is up to 0.1 eV per atom above the lowest, with another gap and another ranking of the magnetic orders.", "r²SCAN puts the filled 5f levels of protactinium too high and the empty ones too low, so the real gap may be much wider than r²SCAN's.", "With spin–orbit coupling a gap in r²SCAN+rVV10 is usually too narrow, so it needn't be nearer the real one than the gap without.", "r²SCAN+rVV10 can choose the wrong magnetic order, or give one to a crystal that really has none."], "caution": "Some of these results are doubtful; see the notes after them.", "structure": {"cell": {"a": 7.296, "b": 12.63, "c": 7.243, "beta": 109.69}, "sites": [["Na", "2a", 0, 0, 0], ["Na", "2d", 0, 0.5, 0.5], ["Na", "4g", 0, 0.339, 0], ["Pa", "4h", 0, 0.1673, 0.5], ["Se", "4i", 0.2297, 0, 0.7371], ["Se", "8j", 0.246, 0.1748, 0.264]], "relaxed_in": "r²SCAN+rVV10", "starting_structure": "a calculated one from the Open Quantum Materials Database"}, "values": {"electron_mass_mₑ": 9.8, "electron_masses_by_direction_mₑ": {"at 8° from [101]": 5.6, "at 7° from [10−1]": 12, "along b": 21}, "electron_density_of_states_mass_mₑ": 13, "effective_density_of_conduction_states_at_300_K_per_cm3": 1.2e+21, "conduction_bottom_at": "zone-boundary point k = (0.5, 0.5, −0.5)", "distance_to_the_next_conduction_band_of_its_spin_eV": 0.0, "hole_mass_mₑ": "over 50", "hole_masses_by_direction_mₑ": {"at 4° from c": "over 50", "along b": "over 50", "at 4° from the normal to the bc plane": "over 50"}, "hole_density_of_states_mass_mₑ": 31, "effective_density_of_valence_states_at_300_K_per_cm3": 4.3e+21, "valence_top_at": "zone-boundary point k = (0, 1, 0)", "distance_to_the_next_valence_band_of_its_spin_eV": 1.86}, "ground_state": {"method": "r²SCAN+rVV10", "program": "dft", "energy_above_hull_meV_per_atom": 0, "magnetic_order": "antiferromagnetic"}, "notes_on_the_results": {"notes": ["The conduction band comes within 0.02 eV of its bottom at the zone-boundary point k = (0, 1, 0) too.", "Holes, whose edge lies at the zone-boundary point k = (0, 1, 0): 250 mₑ at 4° from c, 1400 along b and 2900 at 4° from the normal to the bc plane, with a harmonic mean of 590. Their density-of-states mass, with all bands and valleys, is 30.7 mₑ. At the edge's own wavevector, the next band of its spin lies 1.88 eV lower. Among the states within 0.1 eV of the edge, that vertical distance falls to about 1.86 eV.", "The gap of these bands, 0.88 eV, is well under HSE06's, 2.31, so their edges may be other states than the real ones, or have other shapes.", "The remaining notes are on the crystal's structure and ground state.", "The ground state's moments on protactinium are the spins alone, without the orbital moments that spin–orbit coupling brings. The real moments on protactinium, and their order, may be quite different, or they may vanish."], "on_the_method": {"known_error": "We have no test on magnets or on bands as narrow as its electrons' and holes', whose masses depend strongly on the functional, and whose real carriers often hop as small polarons."}}, "run_times": {"this_property": ["r²SCAN+rVV10 single point with band energies, 6 runs (12 atoms, 5×5×5 k-mesh, spin-polarised): from 25 s (bands at 1 k-point) to 3.9 min (bands at 320 k-points) on 16 vCPUs (Intel Xeon), summing to 11 min.", "BoltzTraP2, band interpolation and Boltzmann transport (12 atoms, 10 bands, 316 irreducible k-points): 6 s on 4 vCPUs (Intel Xeon).", "Together these used 2.9 vCPU-hours."]}}